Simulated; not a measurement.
{"formula": "Ta4NbMo5", "space_group": "P4/mmm", "property": "Bader charges", "method": {"name": "r²SCAN, with Bader's analysis of the density", "program": "our DFT code", "known_error": "In our tests on over 100 crystals, our DFT code's and VASP's mean charges of an element differed by 0.01 e in the median, and by about 0.3 e at most, in perchlorates, where our DFT code's match a calculation with all the electrons."}, "notes": ["A Bader charge is not an oxidation state: in a salt it's usually smaller, and in an alloy it also counts how the atoms share the space.", "Our own script averages the atoms' charges, and gives any maximum of the density on a bond between two like atoms of a non-metal or metalloid to those atoms.", "Electrons between the atoms, as in an electride, count as an atom's unless the density has a maximum there.", "The values leave out spin–orbit coupling."], "values": {"mean_charges_e": {"Ta": 0.56, "Nb": 0.58, "Mo": -0.56}, "mean_basin_volumes_Å3": {"Ta": 15.5, "Nb": 15.0, "Mo": 17.9}}, "structure": {"cell": {"a": 3.215, "c": 16.088}, "sites": [["Ta", "2g", 0, 0, 0.2002], ["Ta", "2g", 0, 0, 0.4], ["Nb", "1a", 0, 0, 0], ["Mo", "1d", 0.5, 0.5, 0.5], ["Mo", "2h", 0.5, 0.5, 0.0999], ["Mo", "2h", 0.5, 0.5, 0.3]], "relaxed_in": "r²SCAN", "starting_structure": "a calculated one from the Alexandria database"}, "ground_state": {"method": "r²SCAN", "program": "our DFT code", "energy_above_hull_meV_per_atom": 3, "magnetic_order": "none"}, "run_times": {"this_property": ["Our DFT code, r²SCAN single point with Bader charges (10 atoms, 512 k-points): 41 s on 4 vCPUs (AMD EPYC)."]}}